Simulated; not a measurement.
{"series": "H beside N on the O site of amorphous InGaZnO₄ in a stack of amorphous Al₂O₃ on amorphous InGaZnO₄, by its depth at interface 2, amorphous InGaZnO₄ over amorphous Al₂O₃", "what_changes": "its depth, and with it the local bonds and strain, which differ from site to site", "about": "These values are gathered from the members' own records, and the series may have further members that aren't given here. A pair of members is compared in the methods that have both. The methods disagree on it if two put it in opposite orders, each by more than any stated margin, and it's otherwise too close to tell if one is within that margin. Signs are counted likewise. A percentage is null where the mean size is within the margin. Agreement between methods doesn't show that they're right.", "quantities": [{"quantity": "the binding energy against the free atoms or radicals, in eV, with the Fermi level at mid-gap in amorphous InGaZnO₄", "methods_and_checks": ["Plane-wave PAW DFT, with waves that fade out about a cutoff of 510 eV and end at 561, the one k-point (¼, ¼, ¼) and 0.01 eV of Gaussian smearing. The meta-GGA r²SCAN and the screened hybrid HSE06 each relaxed all the atoms, at a fixed lattice. The learned potential PET-MAD proposed the forms. Each defect is in its lowest held charge, and a group such as OH is whole unless a note says otherwise. A layer's band edges are calculated apart, in the same functional on a k-mesh, and lined up by the potential at its inner atoms. They are the bulk material's, and lack a thin layer's confinement, though a monolayer's are those of the lone sheet. A crystal's have r²SCAN's shift from spin–orbit coupling, which nothing else has, and a glass's lie in the tails of its bands. Against 10 measured activation energies of H₂'s reaction with dangling bonds and of the H's loss, with zero-point terms, HSE06 was 0.35 eV off on average (16% of their size). That missed our marks, but beat predicting no change between like cases. The others' mean misses were: HISS 0.36 eV (17%), r²SCAN 0.39 eV (18%). At the Si and Ge of a channel, its barriers counted from H₂ in the gas were on average 0.33 eV too low (21%), and its energies to free an H atom 0.48 eV too high (18%). Some of the measured barriers count from H₂ dissolved in the oxide, which could move that first error by 0.1 eV (6%) either way. Those are all in Si, SiGe, SiC or SiO₂, and no other material's, passivant's or step's energy was checked. r²SCAN's anharmonic X–H stretches were on average 2.6% from 12 measured ones, some of them on free surfaces. That failed our check, as it did no better between like cases than predicting no change. Against 10 measured levels of dangling bonds at Si and SiC under SiO₂, HSE06 was 0.58 eV off on average (28% of the gap). That failed our check, as it did no better between like cases than predicting no change. On Si its +1/0 levels were on average 0.31 eV too low (28%), and its 0/−1 levels 0.13 eV too high (12%). On SiC those of a C adatom over a second-layer C, which may not be the measured centre, were 2.01 eV too high (62%). Against 46 measured levels of main-group defects in bulk crystals, placed in the middle of such stacks' channels, HSE06 gave a value for 43, and was 0.13 eV off on average (7% of the gap). That missed our marks, but beat predicting no change between like cases. Against 24 measured levels of transition metals placed likewise, HSE06 was 0.18 eV off on average (13% of the gap). That passed our check. Against 9 measured levels in insulators, which are less surely assigned, HSE06 gave a value for 7, and was 0.54 eV off on average (8% of the insulator's calculated gap), mostly too low. That missed our marks, but beat predicting no change between like cases. Against 36 measured valence offsets at insulators, HSE06 was 0.73 eV off on average (36% of their size), mostly too low. That missed our marks, but beat predicting no change between like cases. HSE06's isotropic hyperfine couplings were a median of 22% from 9 measured ones. That missed our marks, but beat predicting no change between like cases. For amorphous Al₂O₃ on amorphous InGaZnO₄, the HSE06 barrier for holes from amorphous InGaZnO₄ into amorphous Al₂O₃, as a mean over its interfaces, is 1.21 eV (127%) under one laboratory's measurement, and has the opposite sign, so which side's band edge is the higher is probably wrong here."], "members": [{"member": "at a depth of 0.6 Å (O135, which was bonded to one Al, one Ga and one In)", "note": "At mid-gap HSE06 has the charge +1 when bare, and 0 with the passivant. In HSE06's charge +6, +5, +4, +3, +2 and +1 the passivant isn't bonded to N271, as it is in the rest. A level between the two sorts moves the passivant, which may have a barrier. Bare: In HSE06 these atoms have left their sites in the clean stack, by up to 2.4 Å: in charge +5 and +4, N271 and O236; in charge +3 and +2, N271. The energies and levels of such a charge include that rearrangement. Bare: In HSE06's charge +5 and +4 the stack has rebonded well beyond the defect, and an atom over 5 Å away has moved by over 1 Å. Its energy and levels include that rearrangement. Bare: In HSE06 the far atoms' potential fits the model of charge +5 and +4 poorly, so its correction is less sure. With the passivant: In HSE06 these atoms have left their sites in the clean stack, by up to 2.4 Å: in charge +6, +5, +4 and +3, N271 and O236. The energies and levels of such a charge include that rearrangement. With the passivant: In charge +2 the atoms ended in different forms in HSE06 and r²SCAN, so part of their difference is one of structure. With the passivant: In HSE06's charge +6, +5, +4 and +3 the stack has rebonded well beyond the defect, and an atom over 5 Å away has moved by over 1 Å. Its energy and levels include that rearrangement. With the passivant: In HSE06 the far atoms' potential fits the model of charge +6 and +5 poorly, so its correction is less sure.", "r²SCAN": 4.23}, {"member": "at a depth of 2.7 Å (O76, which was bonded to two In, one Ga and one Zn)", "note": "At mid-gap HSE06 has the charge +4 when bare, and +5 with the passivant. This site's other passivants may count from the higher form, so their energies needn't compare with these. Bare: In HSE06 these atoms have left their sites in the clean stack, by up to 2.6 Å: in charge +5 and +4, In24, Zn45, Zn48, Zn52, O93 and O128; in charge +3, In24, Zn45, Zn48, O93 and O128; in charge +2, Zn45, Zn48, O93 and O128; in charge +1, O93 and O128; in charge −1, O93. The energies and levels of such a charge include that rearrangement. Bare: In charge +3 the atoms ended in different forms in HSE06 and r²SCAN, so part of their difference is one of structure. Bare: In HSE06's charge +5, +4, +3, +2 and +1 the stack has rebonded well beyond the defect, and an atom over 5 Å away has moved by over 1 Å. Its energy and levels include that rearrangement. Bare: In HSE06 the far atoms' potential fits the model of charge +5, +4 and +3 poorly, so its correction is less sure. With the passivant: In HSE06 these atoms have left their sites in the clean stack, by up to 2.6 Å: in charge +6, +5 and +4, In24, Zn45, Zn48, Zn52, Zn60, O93 and O128; in charge +3 and +2, Zn45, Zn48, O93 and O128. The energies and levels of such a charge include that rearrangement. With the passivant: In charge +1 and 0 the atoms ended in different forms in HSE06 and r²SCAN, so part of their difference is one of structure. With the passivant: In HSE06's charge +6, +5 and +4 the stack has rebonded well beyond the defect, and an atom over 5 Å away has moved by over 1 Å. Its energy and levels include that rearrangement. With the passivant: In HSE06 the far atoms' potential fits the model of charge +6, +5, +4, +3 and +2 poorly, so its correction is less sure.", "HSE06": 3.83, "HISS": 4.0, "r²SCAN": 3.51}, {"member": "at a depth of 6.6 Å (O95, which was bonded to two Ga, one In and one Zn)", "note": "At mid-gap HSE06 has the charge +5 when bare, and +6 with the passivant. Bare: In HSE06's charge +5 and +4 the atoms that have moved or rebonded reach nearly or right across the cell, so that form may need its own periodic images. In HSE06's charge +6, +5, +4, +3 and 0 the passivant isn't bonded to N271, as it is in the rest. A level between the two sorts moves the passivant, which may have a barrier. Bare: In HSE06 charge +2 lies 0.36 eV lower, by its relaxation alone, once the defect has moved to a site nearby, which isn't counted here. Bare: In HSE06 these atoms have left their sites in the clean stack, by up to 2.7 Å: in charge +5 and +4, N271, Zn60, O75, O140 and O243; in charge +3, N271 and O140; in charge +2, N271; in charge +1, N271 and Zn60; in charge −1, Zn60. The energies and levels of such a charge include that rearrangement. Bare: In charge +5 and +1 the atoms ended in different forms in HSE06 and r²SCAN, so part of their difference is one of structure. Bare: In HSE06's charge +5, +4 and −1 the stack has rebonded well beyond the defect, and an atom over 5 Å away has moved by over 1 Å. Its energy and levels include that rearrangement. Bare: In HSE06 the far atoms' potential fits the model of charge +5, +4 and +3 poorly, so its correction is less sure. With the passivant: In HSE06 these atoms have left their sites in the clean stack, by up to 3.2 Å: in charge +6, N271, Zn50, Zn60, O75 and O140; in charge +5, +4 and +3, N271, Zn60, O140 and O258; in charge +2, N271 and Zn60; in charge +1 and 0, Zn60. The energies and levels of such a charge include that rearrangement. With the passivant: In HSE06's charge 0 the stack has rebonded well beyond the defect, and an atom over 5 Å away has moved by over 1 Å. Its energy and levels include that rearrangement. With the passivant: In HSE06 the far atoms' potential fits the model of charge +6, +5, +4 and +3 poorly, so its correction is less sure.", "HSE06": 2.75, "HISS": 2.72, "r²SCAN": 3.71}]}, {"quantity": "the energy that passivation takes up, in eV, with atoms exchanged with their elements and the Fermi level at mid-gap in amorphous InGaZnO₄", "methods_and_checks": ["Plane-wave PAW DFT, with waves that fade out about a cutoff of 510 eV and end at 561, the one k-point (¼, ¼, ¼) and 0.01 eV of Gaussian smearing. The meta-GGA r²SCAN and the screened hybrid HSE06 each relaxed all the atoms, at a fixed lattice. The learned potential PET-MAD proposed the forms. Each defect is in its lowest held charge, and a group such as OH is whole unless a note says otherwise. A layer's band edges are calculated apart, in the same functional on a k-mesh, and lined up by the potential at its inner atoms. They are the bulk material's, and lack a thin layer's confinement, though a monolayer's are those of the lone sheet. A crystal's have r²SCAN's shift from spin–orbit coupling, which nothing else has, and a glass's lie in the tails of its bands. Against 10 measured activation energies of H₂'s reaction with dangling bonds and of the H's loss, with zero-point terms, HSE06 was 0.35 eV off on average (16% of their size). That missed our marks, but beat predicting no change between like cases. The others' mean misses were: HISS 0.36 eV (17%), r²SCAN 0.39 eV (18%). At the Si and Ge of a channel, its barriers counted from H₂ in the gas were on average 0.33 eV too low (21%), and its energies to free an H atom 0.48 eV too high (18%). Some of the measured barriers count from H₂ dissolved in the oxide, which could move that first error by 0.1 eV (6%) either way. Those are all in Si, SiGe, SiC or SiO₂, and no other material's, passivant's or step's energy was checked. r²SCAN's anharmonic X–H stretches were on average 2.6% from 12 measured ones, some of them on free surfaces. That failed our check, as it did no better between like cases than predicting no change. Against 10 measured levels of dangling bonds at Si and SiC under SiO₂, HSE06 was 0.58 eV off on average (28% of the gap). That failed our check, as it did no better between like cases than predicting no change. On Si its +1/0 levels were on average 0.31 eV too low (28%), and its 0/−1 levels 0.13 eV too high (12%). On SiC those of a C adatom over a second-layer C, which may not be the measured centre, were 2.01 eV too high (62%). Against 46 measured levels of main-group defects in bulk crystals, placed in the middle of such stacks' channels, HSE06 gave a value for 43, and was 0.13 eV off on average (7% of the gap). That missed our marks, but beat predicting no change between like cases. Against 24 measured levels of transition metals placed likewise, HSE06 was 0.18 eV off on average (13% of the gap). That passed our check. Against 9 measured levels in insulators, which are less surely assigned, HSE06 gave a value for 7, and was 0.54 eV off on average (8% of the insulator's calculated gap), mostly too low. That missed our marks, but beat predicting no change between like cases. Against 36 measured valence offsets at insulators, HSE06 was 0.73 eV off on average (36% of their size), mostly too low. That missed our marks, but beat predicting no change between like cases. HSE06's isotropic hyperfine couplings were a median of 22% from 9 measured ones. That missed our marks, but beat predicting no change between like cases. For amorphous Al₂O₃ on amorphous InGaZnO₄, the HSE06 barrier for holes from amorphous InGaZnO₄ into amorphous Al₂O₃, as a mean over its interfaces, is 1.21 eV (127%) under one laboratory's measurement, and has the opposite sign, so which side's band edge is the higher is probably wrong here."], "members": [{"member": "at a depth of 0.6 Å (O135, which was bonded to one Al, one Ga and one In)", "note": "At mid-gap HSE06 has the charge +1 when bare, and 0 with the passivant. In HSE06's charge +6, +5, +4, +3, +2 and +1 the passivant isn't bonded to N271, as it is in the rest. A level between the two sorts moves the passivant, which may have a barrier. Bare: In HSE06 these atoms have left their sites in the clean stack, by up to 2.4 Å: in charge +5 and +4, N271 and O236; in charge +3 and +2, N271. The energies and levels of such a charge include that rearrangement. Bare: In HSE06's charge +5 and +4 the stack has rebonded well beyond the defect, and an atom over 5 Å away has moved by over 1 Å. Its energy and levels include that rearrangement. Bare: In HSE06 the far atoms' potential fits the model of charge +5 and +4 poorly, so its correction is less sure. With the passivant: In HSE06 these atoms have left their sites in the clean stack, by up to 2.4 Å: in charge +6, +5, +4 and +3, N271 and O236. The energies and levels of such a charge include that rearrangement. With the passivant: In charge +2 the atoms ended in different forms in HSE06 and r²SCAN, so part of their difference is one of structure. With the passivant: In HSE06's charge +6, +5, +4 and +3 the stack has rebonded well beyond the defect, and an atom over 5 Å away has moved by over 1 Å. Its energy and levels include that rearrangement. With the passivant: In HSE06 the far atoms' potential fits the model of charge +6 and +5 poorly, so its correction is less sure.", "r²SCAN": -1.9}, {"member": "at a depth of 2.7 Å (O76, which was bonded to two In, one Ga and one Zn)", "note": "At mid-gap HSE06 has the charge +4 when bare, and +5 with the passivant. This site's other passivants may count from the higher form, so their energies needn't compare with these. Bare: In HSE06 these atoms have left their sites in the clean stack, by up to 2.6 Å: in charge +5 and +4, In24, Zn45, Zn48, Zn52, O93 and O128; in charge +3, In24, Zn45, Zn48, O93 and O128; in charge +2, Zn45, Zn48, O93 and O128; in charge +1, O93 and O128; in charge −1, O93. The energies and levels of such a charge include that rearrangement. Bare: In charge +3 the atoms ended in different forms in HSE06 and r²SCAN, so part of their difference is one of structure. Bare: In HSE06's charge +5, +4, +3, +2 and +1 the stack has rebonded well beyond the defect, and an atom over 5 Å away has moved by over 1 Å. Its energy and levels include that rearrangement. Bare: In HSE06 the far atoms' potential fits the model of charge +5, +4 and +3 poorly, so its correction is less sure. With the passivant: In HSE06 these atoms have left their sites in the clean stack, by up to 2.6 Å: in charge +6, +5 and +4, In24, Zn45, Zn48, Zn52, Zn60, O93 and O128; in charge +3 and +2, Zn45, Zn48, O93 and O128. The energies and levels of such a charge include that rearrangement. With the passivant: In charge +1 and 0 the atoms ended in different forms in HSE06 and r²SCAN, so part of their difference is one of structure. With the passivant: In HSE06's charge +6, +5 and +4 the stack has rebonded well beyond the defect, and an atom over 5 Å away has moved by over 1 Å. Its energy and levels include that rearrangement. With the passivant: In HSE06 the far atoms' potential fits the model of charge +6, +5, +4, +3 and +2 poorly, so its correction is less sure.", "HSE06": -1.56, "HISS": -1.73, "r²SCAN": -1.18}, {"member": "at a depth of 6.6 Å (O95, which was bonded to two Ga, one In and one Zn)", "note": "At mid-gap HSE06 has the charge +5 when bare, and +6 with the passivant. Bare: In HSE06's charge +5 and +4 the atoms that have moved or rebonded reach nearly or right across the cell, so that form may need its own periodic images. In HSE06's charge +6, +5, +4, +3 and 0 the passivant isn't bonded to N271, as it is in the rest. A level between the two sorts moves the passivant, which may have a barrier. Bare: In HSE06 charge +2 lies 0.36 eV lower, by its relaxation alone, once the defect has moved to a site nearby, which isn't counted here. Bare: In HSE06 these atoms have left their sites in the clean stack, by up to 2.7 Å: in charge +5 and +4, N271, Zn60, O75, O140 and O243; in charge +3, N271 and O140; in charge +2, N271; in charge +1, N271 and Zn60; in charge −1, Zn60. The energies and levels of such a charge include that rearrangement. Bare: In charge +5 and +1 the atoms ended in different forms in HSE06 and r²SCAN, so part of their difference is one of structure. Bare: In HSE06's charge +5, +4 and −1 the stack has rebonded well beyond the defect, and an atom over 5 Å away has moved by over 1 Å. Its energy and levels include that rearrangement. Bare: In HSE06 the far atoms' potential fits the model of charge +5, +4 and +3 poorly, so its correction is less sure. With the passivant: In HSE06 these atoms have left their sites in the clean stack, by up to 3.2 Å: in charge +6, N271, Zn50, Zn60, O75 and O140; in charge +5, +4 and +3, N271, Zn60, O140 and O258; in charge +2, N271 and Zn60; in charge +1 and 0, Zn60. The energies and levels of such a charge include that rearrangement. With the passivant: In HSE06's charge 0 the stack has rebonded well beyond the defect, and an atom over 5 Å away has moved by over 1 Å. Its energy and levels include that rearrangement. With the passivant: In HSE06 the far atoms' potential fits the model of charge +6, +5, +4 and +3 poorly, so its correction is less sure.", "HSE06": -0.48, "HISS": -0.46}]}, {"quantity": "the level +6/+5 with the passivant, in eV over the valence edge of amorphous InGaZnO₄", "methods_and_checks": ["Plane-wave PAW DFT, with waves that fade out about a cutoff of 510 eV and end at 561, the one k-point (¼, ¼, ¼) and 0.01 eV of Gaussian smearing. The meta-GGA r²SCAN and the screened hybrid HSE06 each relaxed all the atoms, at a fixed lattice. The learned potential PET-MAD proposed the forms. Each defect is in its lowest held charge, and a group such as OH is whole unless a note says otherwise. A layer's band edges are calculated apart, in the same functional on a k-mesh, and lined up by the potential at its inner atoms. They are the bulk material's, and lack a thin layer's confinement, though a monolayer's are those of the lone sheet. A crystal's have r²SCAN's shift from spin–orbit coupling, which nothing else has, and a glass's lie in the tails of its bands. Against 10 measured activation energies of H₂'s reaction with dangling bonds and of the H's loss, with zero-point terms, HSE06 was 0.35 eV off on average (16% of their size). That missed our marks, but beat predicting no change between like cases. The others' mean misses were: HISS 0.36 eV (17%), r²SCAN 0.39 eV (18%). At the Si and Ge of a channel, its barriers counted from H₂ in the gas were on average 0.33 eV too low (21%), and its energies to free an H atom 0.48 eV too high (18%). Some of the measured barriers count from H₂ dissolved in the oxide, which could move that first error by 0.1 eV (6%) either way. Those are all in Si, SiGe, SiC or SiO₂, and no other material's, passivant's or step's energy was checked. r²SCAN's anharmonic X–H stretches were on average 2.6% from 12 measured ones, some of them on free surfaces. That failed our check, as it did no better between like cases than predicting no change. Against 10 measured levels of dangling bonds at Si and SiC under SiO₂, HSE06 was 0.58 eV off on average (28% of the gap). That failed our check, as it did no better between like cases than predicting no change. On Si its +1/0 levels were on average 0.31 eV too low (28%), and its 0/−1 levels 0.13 eV too high (12%). On SiC those of a C adatom over a second-layer C, which may not be the measured centre, were 2.01 eV too high (62%). Against 46 measured levels of main-group defects in bulk crystals, placed in the middle of such stacks' channels, HSE06 gave a value for 43, and was 0.13 eV off on average (7% of the gap). That missed our marks, but beat predicting no change between like cases. Against 24 measured levels of transition metals placed likewise, HSE06 was 0.18 eV off on average (13% of the gap). That passed our check. Against 9 measured levels in insulators, which are less surely assigned, HSE06 gave a value for 7, and was 0.54 eV off on average (8% of the insulator's calculated gap), mostly too low. That missed our marks, but beat predicting no change between like cases. Against 36 measured valence offsets at insulators, HSE06 was 0.73 eV off on average (36% of their size), mostly too low. That missed our marks, but beat predicting no change between like cases. HSE06's isotropic hyperfine couplings were a median of 22% from 9 measured ones. That missed our marks, but beat predicting no change between like cases. For amorphous Al₂O₃ on amorphous InGaZnO₄, the HSE06 barrier for holes from amorphous InGaZnO₄ into amorphous Al₂O₃, as a mean over its interfaces, is 1.21 eV (127%) under one laboratory's measurement, and has the opposite sign, so which side's band edge is the higher is probably wrong here."], "members": [{"member": "at a depth of 0.6 Å (O135, which was bonded to one Al, one Ga and one In)", "note": "In HSE06 these two charges are never the lowest together. In HSE06's charge +6, +5, +4, +3, +2 and +1 the passivant isn't bonded to N271, as it is in the rest. A level between the two sorts moves the passivant, which may have a barrier. Bare: In HSE06 these atoms have left their sites in the clean stack, by up to 2.4 Å: in charge +5 and +4, N271 and O236; in charge +3 and +2, N271. The energies and levels of such a charge include that rearrangement. Bare: In HSE06's charge +5 and +4 the stack has rebonded well beyond the defect, and an atom over 5 Å away has moved by over 1 Å. Its energy and levels include that rearrangement. Bare: In HSE06 the far atoms' potential fits the model of charge +5 and +4 poorly, so its correction is less sure. With the passivant: In HSE06 these atoms have left their sites in the clean stack, by up to 2.4 Å: in charge +6, +5, +4 and +3, N271 and O236. The energies and levels of such a charge include that rearrangement. With the passivant: In charge +2 the atoms ended in different forms in HSE06 and r²SCAN, so part of their difference is one of structure. With the passivant: In HSE06's charge +6, +5, +4 and +3 the stack has rebonded well beyond the defect, and an atom over 5 Å away has moved by over 1 Å. Its energy and levels include that rearrangement. With the passivant: In HSE06 the far atoms' potential fits the model of charge +6 and +5 poorly, so its correction is less sure.", "HSE06": 1.24, "HISS": 1.68, "TASK": 0.46, "r²SCAN": 0.21}, {"member": "at a depth of 2.7 Å (O76, which was bonded to two In, one Ga and one Zn)", "note": "This site's other passivants may count from the higher form, so their energies needn't compare with these. Bare: In HSE06 these atoms have left their sites in the clean stack, by up to 2.6 Å: in charge +5 and +4, In24, Zn45, Zn48, Zn52, O93 and O128; in charge +3, In24, Zn45, Zn48, O93 and O128; in charge +2, Zn45, Zn48, O93 and O128; in charge +1, O93 and O128; in charge −1, O93. The energies and levels of such a charge include that rearrangement. Bare: In charge +3 the atoms ended in different forms in HSE06 and r²SCAN, so part of their difference is one of structure. Bare: In HSE06's charge +5, +4, +3, +2 and +1 the stack has rebonded well beyond the defect, and an atom over 5 Å away has moved by over 1 Å. Its energy and levels include that rearrangement. Bare: In HSE06 the far atoms' potential fits the model of charge +5, +4 and +3 poorly, so its correction is less sure. With the passivant: In HSE06 these atoms have left their sites in the clean stack, by up to 2.6 Å: in charge +6, +5 and +4, In24, Zn45, Zn48, Zn52, Zn60, O93 and O128; in charge +3 and +2, Zn45, Zn48, O93 and O128. The energies and levels of such a charge include that rearrangement. With the passivant: In charge +1 and 0 the atoms ended in different forms in HSE06 and r²SCAN, so part of their difference is one of structure. With the passivant: In HSE06's charge +6, +5 and +4 the stack has rebonded well beyond the defect, and an atom over 5 Å away has moved by over 1 Å. Its energy and levels include that rearrangement. With the passivant: In HSE06 the far atoms' potential fits the model of charge +6, +5, +4, +3 and +2 poorly, so its correction is less sure.", "HSE06": 0.71, "HISS": 0.94, "TASK": 0.06, "r²SCAN": -0.11}, {"member": "at a depth of 6.6 Å (O95, which was bonded to two Ga, one In and one Zn)", "note": "In HSE06 these two charges are never the lowest together. In HSE06's charge +6, +5, +4, +3 and 0 the passivant isn't bonded to N271, as it is in the rest. A level between the two sorts moves the passivant, which may have a barrier. Bare: In HSE06 charge +2 lies 0.36 eV lower, by its relaxation alone, once the defect has moved to a site nearby, which isn't counted here. Bare: In HSE06 these atoms have left their sites in the clean stack, by up to 2.7 Å: in charge +5 and +4, N271, Zn60, O75, O140 and O243; in charge +3, N271 and O140; in charge +2, N271; in charge +1, N271 and Zn60; in charge −1, Zn60. The energies and levels of such a charge include that rearrangement. Bare: In charge +5 and +1 the atoms ended in different forms in HSE06 and r²SCAN, so part of their difference is one of structure. Bare: In HSE06's charge +5, +4 and −1 the stack has rebonded well beyond the defect, and an atom over 5 Å away has moved by over 1 Å. Its energy and levels include that rearrangement. Bare: In HSE06 the far atoms' potential fits the model of charge +5, +4 and +3 poorly, so its correction is less sure. With the passivant: In HSE06 these atoms have left their sites in the clean stack, by up to 3.2 Å: in charge +6, N271, Zn50, Zn60, O75 and O140; in charge +5, +4 and +3, N271, Zn60, O140 and O258; in charge +2, N271 and Zn60; in charge +1 and 0, Zn60. The energies and levels of such a charge include that rearrangement. With the passivant: In HSE06's charge 0 the stack has rebonded well beyond the defect, and an atom over 5 Å away has moved by over 1 Å. Its energy and levels include that rearrangement. With the passivant: In HSE06 the far atoms' potential fits the model of charge +6, +5, +4 and +3 poorly, so its correction is less sure.", "HSE06": 2.42, "HISS": 2.85, "TASK": 1.24, "r²SCAN": 1.39}], "agreement": {"margin": 0.05, "HISS against HSE06": {"on_each_member's_sign": {"agree": 3, "disagree": 0}, "on_each_pair's_order": {"agree": 3, "disagree": 0}, "mean_difference": 0.367, "mean_absolute_difference_as_percent_of_the_mean_size": 25.2, "mean_absolute_difference_in_changes_between_members_as_percent_of_their_mean_size": 12.3}, "TASK against HSE06": {"on_each_member's_sign": {"agree": 3, "disagree": 0}, "on_each_pair's_order": {"agree": 3, "disagree": 0}, "mean_difference": -0.87, "mean_absolute_difference_as_percent_of_the_mean_size": 59.7, "mean_absolute_difference_in_changes_between_members_as_percent_of_their_mean_size": 31.0}, "r²SCAN against HSE06": {"on_each_member's_sign": {"agree": 2, "disagree": 1}, "on_each_pair's_order": {"agree": 3, "disagree": 0}, "mean_difference": -0.96, "mean_absolute_difference_as_percent_of_the_mean_size": 65.9, "mean_absolute_difference_in_changes_between_members_as_percent_of_their_mean_size": 12.3}}}, {"quantity": "the level +5/+4 with the passivant, in eV over the valence edge of amorphous InGaZnO₄", "methods_and_checks": ["Plane-wave PAW DFT, with waves that fade out about a cutoff of 510 eV and end at 561, the one k-point (¼, ¼, ¼) and 0.01 eV of Gaussian smearing. The meta-GGA r²SCAN and the screened hybrid HSE06 each relaxed all the atoms, at a fixed lattice. The learned potential PET-MAD proposed the forms. Each defect is in its lowest held charge, and a group such as OH is whole unless a note says otherwise. A layer's band edges are calculated apart, in the same functional on a k-mesh, and lined up by the potential at its inner atoms. They are the bulk material's, and lack a thin layer's confinement, though a monolayer's are those of the lone sheet. A crystal's have r²SCAN's shift from spin–orbit coupling, which nothing else has, and a glass's lie in the tails of its bands. Against 10 measured activation energies of H₂'s reaction with dangling bonds and of the H's loss, with zero-point terms, HSE06 was 0.35 eV off on average (16% of their size). That missed our marks, but beat predicting no change between like cases. The others' mean misses were: HISS 0.36 eV (17%), r²SCAN 0.39 eV (18%). At the Si and Ge of a channel, its barriers counted from H₂ in the gas were on average 0.33 eV too low (21%), and its energies to free an H atom 0.48 eV too high (18%). Some of the measured barriers count from H₂ dissolved in the oxide, which could move that first error by 0.1 eV (6%) either way. Those are all in Si, SiGe, SiC or SiO₂, and no other material's, passivant's or step's energy was checked. r²SCAN's anharmonic X–H stretches were on average 2.6% from 12 measured ones, some of them on free surfaces. That failed our check, as it did no better between like cases than predicting no change. Against 10 measured levels of dangling bonds at Si and SiC under SiO₂, HSE06 was 0.58 eV off on average (28% of the gap). That failed our check, as it did no better between like cases than predicting no change. On Si its +1/0 levels were on average 0.31 eV too low (28%), and its 0/−1 levels 0.13 eV too high (12%). On SiC those of a C adatom over a second-layer C, which may not be the measured centre, were 2.01 eV too high (62%). Against 46 measured levels of main-group defects in bulk crystals, placed in the middle of such stacks' channels, HSE06 gave a value for 43, and was 0.13 eV off on average (7% of the gap). That missed our marks, but beat predicting no change between like cases. Against 24 measured levels of transition metals placed likewise, HSE06 was 0.18 eV off on average (13% of the gap). That passed our check. Against 9 measured levels in insulators, which are less surely assigned, HSE06 gave a value for 7, and was 0.54 eV off on average (8% of the insulator's calculated gap), mostly too low. That missed our marks, but beat predicting no change between like cases. Against 36 measured valence offsets at insulators, HSE06 was 0.73 eV off on average (36% of their size), mostly too low. That missed our marks, but beat predicting no change between like cases. HSE06's isotropic hyperfine couplings were a median of 22% from 9 measured ones. That missed our marks, but beat predicting no change between like cases. For amorphous Al₂O₃ on amorphous InGaZnO₄, the HSE06 barrier for holes from amorphous InGaZnO₄ into amorphous Al₂O₃, as a mean over its interfaces, is 1.21 eV (127%) under one laboratory's measurement, and has the opposite sign, so which side's band edge is the higher is probably wrong here."], "members": [{"member": "at a depth of 0.6 Å (O135, which was bonded to one Al, one Ga and one In)", "note": "In HSE06 these two charges are never the lowest together. In HSE06's charge +6, +5, +4, +3, +2 and +1 the passivant isn't bonded to N271, as it is in the rest. A level between the two sorts moves the passivant, which may have a barrier. Bare: In HSE06 these atoms have left their sites in the clean stack, by up to 2.4 Å: in charge +5 and +4, N271 and O236; in charge +3 and +2, N271. The energies and levels of such a charge include that rearrangement. Bare: In HSE06's charge +5 and +4 the stack has rebonded well beyond the defect, and an atom over 5 Å away has moved by over 1 Å. Its energy and levels include that rearrangement. Bare: In HSE06 the far atoms' potential fits the model of charge +5 and +4 poorly, so its correction is less sure. With the passivant: In HSE06 these atoms have left their sites in the clean stack, by up to 2.4 Å: in charge +6, +5, +4 and +3, N271 and O236. The energies and levels of such a charge include that rearrangement. With the passivant: In charge +2 the atoms ended in different forms in HSE06 and r²SCAN, so part of their difference is one of structure. With the passivant: In HSE06's charge +6, +5, +4 and +3 the stack has rebonded well beyond the defect, and an atom over 5 Å away has moved by over 1 Å. Its energy and levels include that rearrangement. With the passivant: In HSE06 the far atoms' potential fits the model of charge +6 and +5 poorly, so its correction is less sure.", "HISS": 1.1, "TASK": -0.28, "r²SCAN": 0.02}, {"member": "at a depth of 2.7 Å (O76, which was bonded to two In, one Ga and one Zn)", "note": "In HSE06 these two charges are never the lowest together. This site's other passivants may count from the higher form, so their energies needn't compare with these. Bare: In HSE06 these atoms have left their sites in the clean stack, by up to 2.6 Å: in charge +5 and +4, In24, Zn45, Zn48, Zn52, O93 and O128; in charge +3, In24, Zn45, Zn48, O93 and O128; in charge +2, Zn45, Zn48, O93 and O128; in charge +1, O93 and O128; in charge −1, O93. The energies and levels of such a charge include that rearrangement. Bare: In charge +3 the atoms ended in different forms in HSE06 and r²SCAN, so part of their difference is one of structure. Bare: In HSE06's charge +5, +4, +3, +2 and +1 the stack has rebonded well beyond the defect, and an atom over 5 Å away has moved by over 1 Å. Its energy and levels include that rearrangement. Bare: In HSE06 the far atoms' potential fits the model of charge +5, +4 and +3 poorly, so its correction is less sure. With the passivant: In HSE06 these atoms have left their sites in the clean stack, by up to 2.6 Å: in charge +6, +5 and +4, In24, Zn45, Zn48, Zn52, Zn60, O93 and O128; in charge +3 and +2, Zn45, Zn48, O93 and O128. The energies and levels of such a charge include that rearrangement. With the passivant: In charge +1 and 0 the atoms ended in different forms in HSE06 and r²SCAN, so part of their difference is one of structure. With the passivant: In HSE06's charge +6, +5 and +4 the stack has rebonded well beyond the defect, and an atom over 5 Å away has moved by over 1 Å. Its energy and levels include that rearrangement. With the passivant: In HSE06 the far atoms' potential fits the model of charge +6, +5, +4, +3 and +2 poorly, so its correction is less sure.", "HSE06": 2.3, "HISS": 2.9, "TASK": 1.48, "r²SCAN": 1.35}, {"member": "at a depth of 6.6 Å (O95, which was bonded to two Ga, one In and one Zn)", "note": "In HSE06 these two charges are never the lowest together. In HSE06's charge +6, +5, +4, +3 and 0 the passivant isn't bonded to N271, as it is in the rest. A level between the two sorts moves the passivant, which may have a barrier. Bare: In HSE06 charge +2 lies 0.36 eV lower, by its relaxation alone, once the defect has moved to a site nearby, which isn't counted here. Bare: In HSE06 these atoms have left their sites in the clean stack, by up to 2.7 Å: in charge +5 and +4, N271, Zn60, O75, O140 and O243; in charge +3, N271 and O140; in charge +2, N271; in charge +1, N271 and Zn60; in charge −1, Zn60. The energies and levels of such a charge include that rearrangement. Bare: In charge +5 and +1 the atoms ended in different forms in HSE06 and r²SCAN, so part of their difference is one of structure. Bare: In HSE06's charge +5, +4 and −1 the stack has rebonded well beyond the defect, and an atom over 5 Å away has moved by over 1 Å. Its energy and levels include that rearrangement. Bare: In HSE06 the far atoms' potential fits the model of charge +5, +4 and +3 poorly, so its correction is less sure. With the passivant: In HSE06 these atoms have left their sites in the clean stack, by up to 3.2 Å: in charge +6, N271, Zn50, Zn60, O75 and O140; in charge +5, +4 and +3, N271, Zn60, O140 and O258; in charge +2, N271 and Zn60; in charge +1 and 0, Zn60. The energies and levels of such a charge include that rearrangement. With the passivant: In HSE06's charge 0 the stack has rebonded well beyond the defect, and an atom over 5 Å away has moved by over 1 Å. Its energy and levels include that rearrangement. With the passivant: In HSE06 the far atoms' potential fits the model of charge +6, +5, +4 and +3 poorly, so its correction is less sure.", "HSE06": 0.98, "HISS": 1.34, "TASK": 0.09, "r²SCAN": 0.17}]}, {"quantity": "the level +4/+3 with the passivant, in eV over the valence edge of amorphous InGaZnO₄", "methods_and_checks": ["Plane-wave PAW DFT, with waves that fade out about a cutoff of 510 eV and end at 561, the one k-point (¼, ¼, ¼) and 0.01 eV of Gaussian smearing. The meta-GGA r²SCAN and the screened hybrid HSE06 each relaxed all the atoms, at a fixed lattice. The learned potential PET-MAD proposed the forms. Each defect is in its lowest held charge, and a group such as OH is whole unless a note says otherwise. A layer's band edges are calculated apart, in the same functional on a k-mesh, and lined up by the potential at its inner atoms. They are the bulk material's, and lack a thin layer's confinement, though a monolayer's are those of the lone sheet. A crystal's have r²SCAN's shift from spin–orbit coupling, which nothing else has, and a glass's lie in the tails of its bands. Against 10 measured activation energies of H₂'s reaction with dangling bonds and of the H's loss, with zero-point terms, HSE06 was 0.35 eV off on average (16% of their size). That missed our marks, but beat predicting no change between like cases. The others' mean misses were: HISS 0.36 eV (17%), r²SCAN 0.39 eV (18%). At the Si and Ge of a channel, its barriers counted from H₂ in the gas were on average 0.33 eV too low (21%), and its energies to free an H atom 0.48 eV too high (18%). Some of the measured barriers count from H₂ dissolved in the oxide, which could move that first error by 0.1 eV (6%) either way. Those are all in Si, SiGe, SiC or SiO₂, and no other material's, passivant's or step's energy was checked. r²SCAN's anharmonic X–H stretches were on average 2.6% from 12 measured ones, some of them on free surfaces. That failed our check, as it did no better between like cases than predicting no change. Against 10 measured levels of dangling bonds at Si and SiC under SiO₂, HSE06 was 0.58 eV off on average (28% of the gap). That failed our check, as it did no better between like cases than predicting no change. On Si its +1/0 levels were on average 0.31 eV too low (28%), and its 0/−1 levels 0.13 eV too high (12%). On SiC those of a C adatom over a second-layer C, which may not be the measured centre, were 2.01 eV too high (62%). Against 46 measured levels of main-group defects in bulk crystals, placed in the middle of such stacks' channels, HSE06 gave a value for 43, and was 0.13 eV off on average (7% of the gap). That missed our marks, but beat predicting no change between like cases. Against 24 measured levels of transition metals placed likewise, HSE06 was 0.18 eV off on average (13% of the gap). That passed our check. Against 9 measured levels in insulators, which are less surely assigned, HSE06 gave a value for 7, and was 0.54 eV off on average (8% of the insulator's calculated gap), mostly too low. That missed our marks, but beat predicting no change between like cases. Against 36 measured valence offsets at insulators, HSE06 was 0.73 eV off on average (36% of their size), mostly too low. That missed our marks, but beat predicting no change between like cases. HSE06's isotropic hyperfine couplings were a median of 22% from 9 measured ones. That missed our marks, but beat predicting no change between like cases. For amorphous Al₂O₃ on amorphous InGaZnO₄, the HSE06 barrier for holes from amorphous InGaZnO₄ into amorphous Al₂O₃, as a mean over its interfaces, is 1.21 eV (127%) under one laboratory's measurement, and has the opposite sign, so which side's band edge is the higher is probably wrong here."], "members": [{"member": "at a depth of 0.6 Å (O135, which was bonded to one Al, one Ga and one In)", "note": "In HSE06 these two charges are never the lowest together. In HSE06's charge +6, +5, +4, +3, +2 and +1 the passivant isn't bonded to N271, as it is in the rest. A level between the two sorts moves the passivant, which may have a barrier. Bare: In HSE06 these atoms have left their sites in the clean stack, by up to 2.4 Å: in charge +5 and +4, N271 and O236; in charge +3 and +2, N271. The energies and levels of such a charge include that rearrangement. Bare: In HSE06's charge +5 and +4 the stack has rebonded well beyond the defect, and an atom over 5 Å away has moved by over 1 Å. Its energy and levels include that rearrangement. Bare: In HSE06 the far atoms' potential fits the model of charge +5 and +4 poorly, so its correction is less sure. With the passivant: In HSE06 these atoms have left their sites in the clean stack, by up to 2.4 Å: in charge +6, +5, +4 and +3, N271 and O236. The energies and levels of such a charge include that rearrangement. With the passivant: In charge +2 the atoms ended in different forms in HSE06 and r²SCAN, so part of their difference is one of structure. With the passivant: In HSE06's charge +6, +5, +4 and +3 the stack has rebonded well beyond the defect, and an atom over 5 Å away has moved by over 1 Å. Its energy and levels include that rearrangement. With the passivant: In HSE06 the far atoms' potential fits the model of charge +6 and +5 poorly, so its correction is less sure.", "HSE06": 1.87, "HISS": 2.45, "TASK": 1.26, "r²SCAN": 0.95}, {"member": "at a depth of 2.7 Å (O76, which was bonded to two In, one Ga and one Zn)", "note": "In HSE06 these two charges are never the lowest together. This site's other passivants may count from the higher form, so their energies needn't compare with these. Bare: In HSE06 these atoms have left their sites in the clean stack, by up to 2.6 Å: in charge +5 and +4, In24, Zn45, Zn48, Zn52, O93 and O128; in charge +3, In24, Zn45, Zn48, O93 and O128; in charge +2, Zn45, Zn48, O93 and O128; in charge +1, O93 and O128; in charge −1, O93. The energies and levels of such a charge include that rearrangement. Bare: In charge +3 the atoms ended in different forms in HSE06 and r²SCAN, so part of their difference is one of structure. Bare: In HSE06's charge +5, +4, +3, +2 and +1 the stack has rebonded well beyond the defect, and an atom over 5 Å away has moved by over 1 Å. Its energy and levels include that rearrangement. Bare: In HSE06 the far atoms' potential fits the model of charge +5, +4 and +3 poorly, so its correction is less sure. With the passivant: In HSE06 these atoms have left their sites in the clean stack, by up to 2.6 Å: in charge +6, +5 and +4, In24, Zn45, Zn48, Zn52, Zn60, O93 and O128; in charge +3 and +2, Zn45, Zn48, O93 and O128. The energies and levels of such a charge include that rearrangement. With the passivant: In charge +1 and 0 the atoms ended in different forms in HSE06 and r²SCAN, so part of their difference is one of structure. With the passivant: In HSE06's charge +6, +5 and +4 the stack has rebonded well beyond the defect, and an atom over 5 Å away has moved by over 1 Å. Its energy and levels include that rearrangement. With the passivant: In HSE06 the far atoms' potential fits the model of charge +6, +5, +4, +3 and +2 poorly, so its correction is less sure.", "HSE06": 1.21, "HISS": 1.71, "TASK": -0.16, "r²SCAN": 0.18}, {"member": "at a depth of 6.6 Å (O95, which was bonded to two Ga, one In and one Zn)", "note": "In HSE06 these two charges are never the lowest together. In HSE06's charge +6, +5, +4, +3 and 0 the passivant isn't bonded to N271, as it is in the rest. A level between the two sorts moves the passivant, which may have a barrier. Bare: In HSE06 charge +2 lies 0.36 eV lower, by its relaxation alone, once the defect has moved to a site nearby, which isn't counted here. Bare: In HSE06 these atoms have left their sites in the clean stack, by up to 2.7 Å: in charge +5 and +4, N271, Zn60, O75, O140 and O243; in charge +3, N271 and O140; in charge +2, N271; in charge +1, N271 and Zn60; in charge −1, Zn60. The energies and levels of such a charge include that rearrangement. Bare: In charge +5 and +1 the atoms ended in different forms in HSE06 and r²SCAN, so part of their difference is one of structure. Bare: In HSE06's charge +5, +4 and −1 the stack has rebonded well beyond the defect, and an atom over 5 Å away has moved by over 1 Å. Its energy and levels include that rearrangement. Bare: In HSE06 the far atoms' potential fits the model of charge +5, +4 and +3 poorly, so its correction is less sure. With the passivant: In HSE06 these atoms have left their sites in the clean stack, by up to 3.2 Å: in charge +6, N271, Zn50, Zn60, O75 and O140; in charge +5, +4 and +3, N271, Zn60, O140 and O258; in charge +2, N271 and Zn60; in charge +1 and 0, Zn60. The energies and levels of such a charge include that rearrangement. With the passivant: In HSE06's charge 0 the stack has rebonded well beyond the defect, and an atom over 5 Å away has moved by over 1 Å. Its energy and levels include that rearrangement. With the passivant: In HSE06 the far atoms' potential fits the model of charge +6, +5, +4 and +3 poorly, so its correction is less sure.", "HSE06": 1.97, "HISS": 2.56, "TASK": 1.75, "r²SCAN": 1.19}], "agreement": {"margin": 0.05, "HISS against HSE06": {"on_each_member's_sign": {"agree": 3, "disagree": 0}, "on_each_pair's_order": {"agree": 3, "disagree": 0}, "mean_difference": 0.557, "mean_absolute_difference_as_percent_of_the_mean_size": 33.1, "mean_absolute_difference_in_changes_between_members_as_percent_of_their_mean_size": 11.8}, "TASK against HSE06": {"on_each_member's_sign": {"agree": 2, "disagree": 1}, "on_each_pair's_order": {"agree": 3, "disagree": 0}, "mean_difference": -0.733, "mean_absolute_difference_as_percent_of_the_mean_size": 43.6, "mean_absolute_difference_in_changes_between_members_as_percent_of_their_mean_size": 151.3}, "r²SCAN against HSE06": {"on_each_member's_sign": {"agree": 3, "disagree": 0}, "on_each_pair's_order": {"agree": 3, "disagree": 0}, "mean_difference": -0.91, "mean_absolute_difference_as_percent_of_the_mean_size": 54.1, "mean_absolute_difference_in_changes_between_members_as_percent_of_their_mean_size": 32.9}}}, {"quantity": "the level +3/+2 with the passivant, in eV over the valence edge of amorphous InGaZnO₄", "methods_and_checks": ["Plane-wave PAW DFT, with waves that fade out about a cutoff of 510 eV and end at 561, the one k-point (¼, ¼, ¼) and 0.01 eV of Gaussian smearing. The meta-GGA r²SCAN and the screened hybrid HSE06 each relaxed all the atoms, at a fixed lattice. The learned potential PET-MAD proposed the forms. Each defect is in its lowest held charge, and a group such as OH is whole unless a note says otherwise. A layer's band edges are calculated apart, in the same functional on a k-mesh, and lined up by the potential at its inner atoms. They are the bulk material's, and lack a thin layer's confinement, though a monolayer's are those of the lone sheet. A crystal's have r²SCAN's shift from spin–orbit coupling, which nothing else has, and a glass's lie in the tails of its bands. Against 10 measured activation energies of H₂'s reaction with dangling bonds and of the H's loss, with zero-point terms, HSE06 was 0.35 eV off on average (16% of their size). That missed our marks, but beat predicting no change between like cases. The others' mean misses were: HISS 0.36 eV (17%), r²SCAN 0.39 eV (18%). At the Si and Ge of a channel, its barriers counted from H₂ in the gas were on average 0.33 eV too low (21%), and its energies to free an H atom 0.48 eV too high (18%). Some of the measured barriers count from H₂ dissolved in the oxide, which could move that first error by 0.1 eV (6%) either way. Those are all in Si, SiGe, SiC or SiO₂, and no other material's, passivant's or step's energy was checked. r²SCAN's anharmonic X–H stretches were on average 2.6% from 12 measured ones, some of them on free surfaces. That failed our check, as it did no better between like cases than predicting no change. Against 10 measured levels of dangling bonds at Si and SiC under SiO₂, HSE06 was 0.58 eV off on average (28% of the gap). That failed our check, as it did no better between like cases than predicting no change. On Si its +1/0 levels were on average 0.31 eV too low (28%), and its 0/−1 levels 0.13 eV too high (12%). On SiC those of a C adatom over a second-layer C, which may not be the measured centre, were 2.01 eV too high (62%). Against 46 measured levels of main-group defects in bulk crystals, placed in the middle of such stacks' channels, HSE06 gave a value for 43, and was 0.13 eV off on average (7% of the gap). That missed our marks, but beat predicting no change between like cases. Against 24 measured levels of transition metals placed likewise, HSE06 was 0.18 eV off on average (13% of the gap). That passed our check. Against 9 measured levels in insulators, which are less surely assigned, HSE06 gave a value for 7, and was 0.54 eV off on average (8% of the insulator's calculated gap), mostly too low. That missed our marks, but beat predicting no change between like cases. Against 36 measured valence offsets at insulators, HSE06 was 0.73 eV off on average (36% of their size), mostly too low. That missed our marks, but beat predicting no change between like cases. HSE06's isotropic hyperfine couplings were a median of 22% from 9 measured ones. That missed our marks, but beat predicting no change between like cases. For amorphous Al₂O₃ on amorphous InGaZnO₄, the HSE06 barrier for holes from amorphous InGaZnO₄ into amorphous Al₂O₃, as a mean over its interfaces, is 1.21 eV (127%) under one laboratory's measurement, and has the opposite sign, so which side's band edge is the higher is probably wrong here."], "members": [{"member": "at a depth of 0.6 Å (O135, which was bonded to one Al, one Ga and one In)", "note": "In HSE06 these two charges are never the lowest together. In HSE06's charge +6, +5, +4, +3, +2 and +1 the passivant isn't bonded to N271, as it is in the rest. A level between the two sorts moves the passivant, which may have a barrier. Bare: In HSE06 these atoms have left their sites in the clean stack, by up to 2.4 Å: in charge +5 and +4, N271 and O236; in charge +3 and +2, N271. The energies and levels of such a charge include that rearrangement. Bare: In HSE06's charge +5 and +4 the stack has rebonded well beyond the defect, and an atom over 5 Å away has moved by over 1 Å. Its energy and levels include that rearrangement. Bare: In HSE06 the far atoms' potential fits the model of charge +5 and +4 poorly, so its correction is less sure. With the passivant: In HSE06 these atoms have left their sites in the clean stack, by up to 2.4 Å: in charge +6, +5, +4 and +3, N271 and O236. The energies and levels of such a charge include that rearrangement. With the passivant: In charge +2 the atoms ended in different forms in HSE06 and r²SCAN, so part of their difference is one of structure. With the passivant: In HSE06's charge +6, +5, +4 and +3 the stack has rebonded well beyond the defect, and an atom over 5 Å away has moved by over 1 Å. Its energy and levels include that rearrangement. With the passivant: In HSE06 the far atoms' potential fits the model of charge +6 and +5 poorly, so its correction is less sure.", "HSE06": 0.47, "HISS": 0.95, "TASK": -0.57, "r²SCAN": -0.51}, {"member": "at a depth of 2.7 Å (O76, which was bonded to two In, one Ga and one Zn)", "note": "In HSE06 these two charges are never the lowest together. This site's other passivants may count from the higher form, so their energies needn't compare with these. Bare: In HSE06 these atoms have left their sites in the clean stack, by up to 2.6 Å: in charge +5 and +4, In24, Zn45, Zn48, Zn52, O93 and O128; in charge +3, In24, Zn45, Zn48, O93 and O128; in charge +2, Zn45, Zn48, O93 and O128; in charge +1, O93 and O128; in charge −1, O93. The energies and levels of such a charge include that rearrangement. Bare: In charge +3 the atoms ended in different forms in HSE06 and r²SCAN, so part of their difference is one of structure. Bare: In HSE06's charge +5, +4, +3, +2 and +1 the stack has rebonded well beyond the defect, and an atom over 5 Å away has moved by over 1 Å. Its energy and levels include that rearrangement. Bare: In HSE06 the far atoms' potential fits the model of charge +5, +4 and +3 poorly, so its correction is less sure. With the passivant: In HSE06 these atoms have left their sites in the clean stack, by up to 2.6 Å: in charge +6, +5 and +4, In24, Zn45, Zn48, Zn52, Zn60, O93 and O128; in charge +3 and +2, Zn45, Zn48, O93 and O128. The energies and levels of such a charge include that rearrangement. With the passivant: In charge +1 and 0 the atoms ended in different forms in HSE06 and r²SCAN, so part of their difference is one of structure. With the passivant: In HSE06's charge +6, +5 and +4 the stack has rebonded well beyond the defect, and an atom over 5 Å away has moved by over 1 Å. Its energy and levels include that rearrangement. With the passivant: In HSE06 the far atoms' potential fits the model of charge +6, +5, +4, +3 and +2 poorly, so its correction is less sure.", "HSE06": 1.8, "HISS": 2.37, "TASK": 0.91, "r²SCAN": 0.91}, {"member": "at a depth of 6.6 Å (O95, which was bonded to two Ga, one In and one Zn)", "note": "In HSE06 these two charges are never the lowest together. In HSE06's charge +6, +5, +4, +3 and 0 the passivant isn't bonded to N271, as it is in the rest. A level between the two sorts moves the passivant, which may have a barrier. Bare: In HSE06 charge +2 lies 0.36 eV lower, by its relaxation alone, once the defect has moved to a site nearby, which isn't counted here. Bare: In HSE06 these atoms have left their sites in the clean stack, by up to 2.7 Å: in charge +5 and +4, N271, Zn60, O75, O140 and O243; in charge +3, N271 and O140; in charge +2, N271; in charge +1, N271 and Zn60; in charge −1, Zn60. The energies and levels of such a charge include that rearrangement. Bare: In charge +5 and +1 the atoms ended in different forms in HSE06 and r²SCAN, so part of their difference is one of structure. Bare: In HSE06's charge +5, +4 and −1 the stack has rebonded well beyond the defect, and an atom over 5 Å away has moved by over 1 Å. Its energy and levels include that rearrangement. Bare: In HSE06 the far atoms' potential fits the model of charge +5, +4 and +3 poorly, so its correction is less sure. With the passivant: In HSE06 these atoms have left their sites in the clean stack, by up to 3.2 Å: in charge +6, N271, Zn50, Zn60, O75 and O140; in charge +5, +4 and +3, N271, Zn60, O140 and O258; in charge +2, N271 and Zn60; in charge +1 and 0, Zn60. The energies and levels of such a charge include that rearrangement. With the passivant: In HSE06's charge 0 the stack has rebonded well beyond the defect, and an atom over 5 Å away has moved by over 1 Å. Its energy and levels include that rearrangement. With the passivant: In HSE06 the far atoms' potential fits the model of charge +6, +5, +4 and +3 poorly, so its correction is less sure.", "HSE06": 0.52, "HISS": 0.91, "TASK": -0.47, "r²SCAN": -0.3}], "agreement": {"margin": 0.05, "HISS against HSE06": {"on_each_member's_sign": {"agree": 3, "disagree": 0}, "on_each_pair's_order": {"agree": 2, "disagree": 0, "too_close_to_tell": 1}, "mean_difference": 0.48, "mean_absolute_difference_as_percent_of_the_mean_size": 51.6, "mean_absolute_difference_in_changes_between_members_as_percent_of_their_mean_size": 13.5}, "TASK against HSE06": {"on_each_member's_sign": {"agree": 1, "disagree": 2}, "on_each_pair's_order": {"agree": 2, "disagree": 0, "too_close_to_tell": 1}, "mean_difference": -0.973, "mean_absolute_difference_as_percent_of_the_mean_size": 104.7, "mean_absolute_difference_in_changes_between_members_as_percent_of_their_mean_size": 11.3}, "r²SCAN against HSE06": {"on_each_member's_sign": {"agree": 1, "disagree": 2}, "on_each_pair's_order": {"agree": 2, "disagree": 0, "too_close_to_tell": 1}, "mean_difference": -0.897, "mean_absolute_difference_as_percent_of_the_mean_size": 96.4, "mean_absolute_difference_in_changes_between_members_as_percent_of_their_mean_size": 12.0}}}, {"quantity": "the level +2/+1 with the passivant, in eV over the valence edge of amorphous InGaZnO₄", "methods_and_checks": ["Plane-wave PAW DFT, with waves that fade out about a cutoff of 510 eV and end at 561, the one k-point (¼, ¼, ¼) and 0.01 eV of Gaussian smearing. The meta-GGA r²SCAN and the screened hybrid HSE06 each relaxed all the atoms, at a fixed lattice. The learned potential PET-MAD proposed the forms. Each defect is in its lowest held charge, and a group such as OH is whole unless a note says otherwise. A layer's band edges are calculated apart, in the same functional on a k-mesh, and lined up by the potential at its inner atoms. They are the bulk material's, and lack a thin layer's confinement, though a monolayer's are those of the lone sheet. A crystal's have r²SCAN's shift from spin–orbit coupling, which nothing else has, and a glass's lie in the tails of its bands. Against 10 measured activation energies of H₂'s reaction with dangling bonds and of the H's loss, with zero-point terms, HSE06 was 0.35 eV off on average (16% of their size). That missed our marks, but beat predicting no change between like cases. The others' mean misses were: HISS 0.36 eV (17%), r²SCAN 0.39 eV (18%). At the Si and Ge of a channel, its barriers counted from H₂ in the gas were on average 0.33 eV too low (21%), and its energies to free an H atom 0.48 eV too high (18%). Some of the measured barriers count from H₂ dissolved in the oxide, which could move that first error by 0.1 eV (6%) either way. Those are all in Si, SiGe, SiC or SiO₂, and no other material's, passivant's or step's energy was checked. r²SCAN's anharmonic X–H stretches were on average 2.6% from 12 measured ones, some of them on free surfaces. That failed our check, as it did no better between like cases than predicting no change. Against 10 measured levels of dangling bonds at Si and SiC under SiO₂, HSE06 was 0.58 eV off on average (28% of the gap). That failed our check, as it did no better between like cases than predicting no change. On Si its +1/0 levels were on average 0.31 eV too low (28%), and its 0/−1 levels 0.13 eV too high (12%). On SiC those of a C adatom over a second-layer C, which may not be the measured centre, were 2.01 eV too high (62%). Against 46 measured levels of main-group defects in bulk crystals, placed in the middle of such stacks' channels, HSE06 gave a value for 43, and was 0.13 eV off on average (7% of the gap). That missed our marks, but beat predicting no change between like cases. Against 24 measured levels of transition metals placed likewise, HSE06 was 0.18 eV off on average (13% of the gap). That passed our check. Against 9 measured levels in insulators, which are less surely assigned, HSE06 gave a value for 7, and was 0.54 eV off on average (8% of the insulator's calculated gap), mostly too low. That missed our marks, but beat predicting no change between like cases. Against 36 measured valence offsets at insulators, HSE06 was 0.73 eV off on average (36% of their size), mostly too low. That missed our marks, but beat predicting no change between like cases. HSE06's isotropic hyperfine couplings were a median of 22% from 9 measured ones. That missed our marks, but beat predicting no change between like cases. For amorphous Al₂O₃ on amorphous InGaZnO₄, the HSE06 barrier for holes from amorphous InGaZnO₄ into amorphous Al₂O₃, as a mean over its interfaces, is 1.21 eV (127%) under one laboratory's measurement, and has the opposite sign, so which side's band edge is the higher is probably wrong here."], "members": [{"member": "at a depth of 0.6 Å (O135, which was bonded to one Al, one Ga and one In)", "note": "In HSE06 these two charges are never the lowest together. In HSE06's charge +6, +5, +4, +3, +2 and +1 the passivant isn't bonded to N271, as it is in the rest. A level between the two sorts moves the passivant, which may have a barrier. Bare: In HSE06 these atoms have left their sites in the clean stack, by up to 2.4 Å: in charge +5 and +4, N271 and O236; in charge +3 and +2, N271. The energies and levels of such a charge include that rearrangement. Bare: In HSE06's charge +5 and +4 the stack has rebonded well beyond the defect, and an atom over 5 Å away has moved by over 1 Å. Its energy and levels include that rearrangement. Bare: In HSE06 the far atoms' potential fits the model of charge +5 and +4 poorly, so its correction is less sure. With the passivant: In HSE06 these atoms have left their sites in the clean stack, by up to 2.4 Å: in charge +6, +5, +4 and +3, N271 and O236. The energies and levels of such a charge include that rearrangement. With the passivant: In charge +2 the atoms ended in different forms in HSE06 and r²SCAN, so part of their difference is one of structure. With the passivant: In HSE06's charge +6, +5, +4 and +3 the stack has rebonded well beyond the defect, and an atom over 5 Å away has moved by over 1 Å. Its energy and levels include that rearrangement. With the passivant: In HSE06 the far atoms' potential fits the model of charge +6 and +5 poorly, so its correction is less sure.", "HSE06": 1.71, "HISS": 2.19, "TASK": 0.26, "r²SCAN": 0.61}, {"member": "at a depth of 2.7 Å (O76, which was bonded to two In, one Ga and one Zn)", "note": "In HSE06 these two charges are never the lowest together. This site's other passivants may count from the higher form, so their energies needn't compare with these. Bare: In HSE06 these atoms have left their sites in the clean stack, by up to 2.6 Å: in charge +5 and +4, In24, Zn45, Zn48, Zn52, O93 and O128; in charge +3, In24, Zn45, Zn48, O93 and O128; in charge +2, Zn45, Zn48, O93 and O128; in charge +1, O93 and O128; in charge −1, O93. The energies and levels of such a charge include that rearrangement. Bare: In charge +3 the atoms ended in different forms in HSE06 and r²SCAN, so part of their difference is one of structure. Bare: In HSE06's charge +5, +4, +3, +2 and +1 the stack has rebonded well beyond the defect, and an atom over 5 Å away has moved by over 1 Å. Its energy and levels include that rearrangement. Bare: In HSE06 the far atoms' potential fits the model of charge +5, +4 and +3 poorly, so its correction is less sure. With the passivant: In HSE06 these atoms have left their sites in the clean stack, by up to 2.6 Å: in charge +6, +5 and +4, In24, Zn45, Zn48, Zn52, Zn60, O93 and O128; in charge +3 and +2, Zn45, Zn48, O93 and O128. The energies and levels of such a charge include that rearrangement. With the passivant: In charge +1 and 0 the atoms ended in different forms in HSE06 and r²SCAN, so part of their difference is one of structure. With the passivant: In HSE06's charge +6, +5 and +4 the stack has rebonded well beyond the defect, and an atom over 5 Å away has moved by over 1 Å. Its energy and levels include that rearrangement. With the passivant: In HSE06 the far atoms' potential fits the model of charge +6, +5, +4, +3 and +2 poorly, so its correction is less sure.", "HSE06": 2.53, "HISS": 3.01, "TASK": 1.2, "r²SCAN": 1.76}, {"member": "at a depth of 6.6 Å (O95, which was bonded to two Ga, one In and one Zn)", "note": "In HSE06 these two charges are never the lowest together. In HSE06's charge +6, +5, +4, +3 and 0 the passivant isn't bonded to N271, as it is in the rest. A level between the two sorts moves the passivant, which may have a barrier. Bare: In HSE06 charge +2 lies 0.36 eV lower, by its relaxation alone, once the defect has moved to a site nearby, which isn't counted here. Bare: In HSE06 these atoms have left their sites in the clean stack, by up to 2.7 Å: in charge +5 and +4, N271, Zn60, O75, O140 and O243; in charge +3, N271 and O140; in charge +2, N271; in charge +1, N271 and Zn60; in charge −1, Zn60. The energies and levels of such a charge include that rearrangement. Bare: In charge +5 and +1 the atoms ended in different forms in HSE06 and r²SCAN, so part of their difference is one of structure. Bare: In HSE06's charge +5, +4 and −1 the stack has rebonded well beyond the defect, and an atom over 5 Å away has moved by over 1 Å. Its energy and levels include that rearrangement. Bare: In HSE06 the far atoms' potential fits the model of charge +5, +4 and +3 poorly, so its correction is less sure. With the passivant: In HSE06 these atoms have left their sites in the clean stack, by up to 3.2 Å: in charge +6, N271, Zn50, Zn60, O75 and O140; in charge +5, +4 and +3, N271, Zn60, O140 and O258; in charge +2, N271 and Zn60; in charge +1 and 0, Zn60. The energies and levels of such a charge include that rearrangement. With the passivant: In HSE06's charge 0 the stack has rebonded well beyond the defect, and an atom over 5 Å away has moved by over 1 Å. Its energy and levels include that rearrangement. With the passivant: In HSE06 the far atoms' potential fits the model of charge +6, +5, +4 and +3 poorly, so its correction is less sure.", "HSE06": 2.38, "HISS": 2.87, "TASK": 1.09, "r²SCAN": 1.24}], "agreement": {"margin": 0.05, "HISS against HSE06": {"on_each_member's_sign": {"agree": 3, "disagree": 0}, "on_each_pair's_order": {"agree": 3, "disagree": 0}, "mean_difference": 0.483, "mean_absolute_difference_as_percent_of_the_mean_size": 21.9, "mean_absolute_difference_in_changes_between_members_as_percent_of_their_mean_size": 1.2}, "TASK against HSE06": {"on_each_member's_sign": {"agree": 3, "disagree": 0}, "on_each_pair's_order": {"agree": 3, "disagree": 0}, "mean_difference": -1.36, "mean_absolute_difference_as_percent_of_the_mean_size": 61.5, "mean_absolute_difference_in_changes_between_members_as_percent_of_their_mean_size": 19.5}, "r²SCAN against HSE06": {"on_each_member's_sign": {"agree": 3, "disagree": 0}, "on_each_pair's_order": {"agree": 3, "disagree": 0}, "mean_difference": -1.0, "mean_absolute_difference_as_percent_of_the_mean_size": 45.5, "mean_absolute_difference_in_changes_between_members_as_percent_of_their_mean_size": 45.1}}}, {"quantity": "the level +2/0 with the passivant, in eV over the valence edge of amorphous InGaZnO₄", "methods_and_checks": ["Plane-wave PAW DFT, with waves that fade out about a cutoff of 510 eV and end at 561, the one k-point (¼, ¼, ¼) and 0.01 eV of Gaussian smearing. The meta-GGA r²SCAN and the screened hybrid HSE06 each relaxed all the atoms, at a fixed lattice. The learned potential PET-MAD proposed the forms. Each defect is in its lowest held charge, and a group such as OH is whole unless a note says otherwise. A layer's band edges are calculated apart, in the same functional on a k-mesh, and lined up by the potential at its inner atoms. They are the bulk material's, and lack a thin layer's confinement, though a monolayer's are those of the lone sheet. A crystal's have r²SCAN's shift from spin–orbit coupling, which nothing else has, and a glass's lie in the tails of its bands. Against 10 measured activation energies of H₂'s reaction with dangling bonds and of the H's loss, with zero-point terms, HSE06 was 0.35 eV off on average (16% of their size). That missed our marks, but beat predicting no change between like cases. The others' mean misses were: HISS 0.36 eV (17%), r²SCAN 0.39 eV (18%). At the Si and Ge of a channel, its barriers counted from H₂ in the gas were on average 0.33 eV too low (21%), and its energies to free an H atom 0.48 eV too high (18%). Some of the measured barriers count from H₂ dissolved in the oxide, which could move that first error by 0.1 eV (6%) either way. Those are all in Si, SiGe, SiC or SiO₂, and no other material's, passivant's or step's energy was checked. r²SCAN's anharmonic X–H stretches were on average 2.6% from 12 measured ones, some of them on free surfaces. That failed our check, as it did no better between like cases than predicting no change. Against 10 measured levels of dangling bonds at Si and SiC under SiO₂, HSE06 was 0.58 eV off on average (28% of the gap). That failed our check, as it did no better between like cases than predicting no change. On Si its +1/0 levels were on average 0.31 eV too low (28%), and its 0/−1 levels 0.13 eV too high (12%). On SiC those of a C adatom over a second-layer C, which may not be the measured centre, were 2.01 eV too high (62%). Against 46 measured levels of main-group defects in bulk crystals, placed in the middle of such stacks' channels, HSE06 gave a value for 43, and was 0.13 eV off on average (7% of the gap). That missed our marks, but beat predicting no change between like cases. Against 24 measured levels of transition metals placed likewise, HSE06 was 0.18 eV off on average (13% of the gap). That passed our check. Against 9 measured levels in insulators, which are less surely assigned, HSE06 gave a value for 7, and was 0.54 eV off on average (8% of the insulator's calculated gap), mostly too low. That missed our marks, but beat predicting no change between like cases. Against 36 measured valence offsets at insulators, HSE06 was 0.73 eV off on average (36% of their size), mostly too low. That missed our marks, but beat predicting no change between like cases. HSE06's isotropic hyperfine couplings were a median of 22% from 9 measured ones. That missed our marks, but beat predicting no change between like cases. For amorphous Al₂O₃ on amorphous InGaZnO₄, the HSE06 barrier for holes from amorphous InGaZnO₄ into amorphous Al₂O₃, as a mean over its interfaces, is 1.21 eV (127%) under one laboratory's measurement, and has the opposite sign, so which side's band edge is the higher is probably wrong here."], "members": [{"member": "at a depth of 0.6 Å (O135, which was bonded to one Al, one Ga and one In)", "note": "In HSE06's charge +6, +5, +4, +3, +2 and +1 the passivant isn't bonded to N271, as it is in the rest. A level between the two sorts moves the passivant, which may have a barrier. Bare: In HSE06 these atoms have left their sites in the clean stack, by up to 2.4 Å: in charge +5 and +4, N271 and O236; in charge +3 and +2, N271. The energies and levels of such a charge include that rearrangement. Bare: In HSE06's charge +5 and +4 the stack has rebonded well beyond the defect, and an atom over 5 Å away has moved by over 1 Å. Its energy and levels include that rearrangement. Bare: In HSE06 the far atoms' potential fits the model of charge +5 and +4 poorly, so its correction is less sure. With the passivant: In HSE06 these atoms have left their sites in the clean stack, by up to 2.4 Å: in charge +6, +5, +4 and +3, N271 and O236. The energies and levels of such a charge include that rearrangement. With the passivant: In charge +2 the atoms ended in different forms in HSE06 and r²SCAN, so part of their difference is one of structure. With the passivant: In HSE06's charge +6, +5, +4 and +3 the stack has rebonded well beyond the defect, and an atom over 5 Å away has moved by over 1 Å. Its energy and levels include that rearrangement. With the passivant: In HSE06 the far atoms' potential fits the model of charge +6 and +5 poorly, so its correction is less sure.", "HSE06": 1.27, "HISS": 1.76, "TASK": 0.09, "r²SCAN": 0.32}, {"member": "at a depth of 6.6 Å (O95, which was bonded to two Ga, one In and one Zn)", "note": "In HSE06's charge +6, +5, +4, +3 and 0 the passivant isn't bonded to N271, as it is in the rest. A level between the two sorts moves the passivant, which may have a barrier. Bare: In HSE06 charge +2 lies 0.36 eV lower, by its relaxation alone, once the defect has moved to a site nearby, which isn't counted here. Bare: In HSE06 these atoms have left their sites in the clean stack, by up to 2.7 Å: in charge +5 and +4, N271, Zn60, O75, O140 and O243; in charge +3, N271 and O140; in charge +2, N271; in charge +1, N271 and Zn60; in charge −1, Zn60. The energies and levels of such a charge include that rearrangement. Bare: In charge +5 and +1 the atoms ended in different forms in HSE06 and r²SCAN, so part of their difference is one of structure. Bare: In HSE06's charge +5, +4 and −1 the stack has rebonded well beyond the defect, and an atom over 5 Å away has moved by over 1 Å. Its energy and levels include that rearrangement. Bare: In HSE06 the far atoms' potential fits the model of charge +5, +4 and +3 poorly, so its correction is less sure. With the passivant: In HSE06 these atoms have left their sites in the clean stack, by up to 3.2 Å: in charge +6, N271, Zn50, Zn60, O75 and O140; in charge +5, +4 and +3, N271, Zn60, O140 and O258; in charge +2, N271 and Zn60; in charge +1 and 0, Zn60. The energies and levels of such a charge include that rearrangement. With the passivant: In HSE06's charge 0 the stack has rebonded well beyond the defect, and an atom over 5 Å away has moved by over 1 Å. Its energy and levels include that rearrangement. With the passivant: In HSE06 the far atoms' potential fits the model of charge +6, +5, +4 and +3 poorly, so its correction is less sure.", "HSE06": 1.61, "HISS": 2.13, "TASK": 0.54, "r²SCAN": 0.66}], "agreement": {"margin": 0.05, "HISS against HSE06": {"on_each_member's_sign": {"agree": 2, "disagree": 0}, "on_each_pair's_order": {"agree": 1, "disagree": 0}, "mean_difference": 0.505, "mean_absolute_difference_as_percent_of_the_mean_size": 35.1, "mean_absolute_difference_in_changes_between_members_as_percent_of_their_mean_size": 8.8}, "TASK against HSE06": {"on_each_member's_sign": {"agree": 2, "disagree": 0}, "on_each_pair's_order": {"agree": 1, "disagree": 0}, "mean_difference": -1.12, "mean_absolute_difference_as_percent_of_the_mean_size": 78.1, "mean_absolute_difference_in_changes_between_members_as_percent_of_their_mean_size": 32.4}, "r²SCAN against HSE06": {"on_each_member's_sign": {"agree": 2, "disagree": 0}, "on_each_pair's_order": {"agree": 1, "disagree": 0}, "mean_difference": -0.95, "mean_absolute_difference_as_percent_of_the_mean_size": 66.0, "mean_absolute_difference_in_changes_between_members_as_percent_of_their_mean_size": 0.0}}}, {"quantity": "the level +1/0 with the passivant, in eV over the valence edge of amorphous InGaZnO₄", "methods_and_checks": ["Plane-wave PAW DFT, with waves that fade out about a cutoff of 510 eV and end at 561, the one k-point (¼, ¼, ¼) and 0.01 eV of Gaussian smearing. The meta-GGA r²SCAN and the screened hybrid HSE06 each relaxed all the atoms, at a fixed lattice. The learned potential PET-MAD proposed the forms. Each defect is in its lowest held charge, and a group such as OH is whole unless a note says otherwise. A layer's band edges are calculated apart, in the same functional on a k-mesh, and lined up by the potential at its inner atoms. They are the bulk material's, and lack a thin layer's confinement, though a monolayer's are those of the lone sheet. A crystal's have r²SCAN's shift from spin–orbit coupling, which nothing else has, and a glass's lie in the tails of its bands. Against 10 measured activation energies of H₂'s reaction with dangling bonds and of the H's loss, with zero-point terms, HSE06 was 0.35 eV off on average (16% of their size). That missed our marks, but beat predicting no change between like cases. The others' mean misses were: HISS 0.36 eV (17%), r²SCAN 0.39 eV (18%). At the Si and Ge of a channel, its barriers counted from H₂ in the gas were on average 0.33 eV too low (21%), and its energies to free an H atom 0.48 eV too high (18%). Some of the measured barriers count from H₂ dissolved in the oxide, which could move that first error by 0.1 eV (6%) either way. Those are all in Si, SiGe, SiC or SiO₂, and no other material's, passivant's or step's energy was checked. r²SCAN's anharmonic X–H stretches were on average 2.6% from 12 measured ones, some of them on free surfaces. That failed our check, as it did no better between like cases than predicting no change. Against 10 measured levels of dangling bonds at Si and SiC under SiO₂, HSE06 was 0.58 eV off on average (28% of the gap). That failed our check, as it did no better between like cases than predicting no change. On Si its +1/0 levels were on average 0.31 eV too low (28%), and its 0/−1 levels 0.13 eV too high (12%). On SiC those of a C adatom over a second-layer C, which may not be the measured centre, were 2.01 eV too high (62%). Against 46 measured levels of main-group defects in bulk crystals, placed in the middle of such stacks' channels, HSE06 gave a value for 43, and was 0.13 eV off on average (7% of the gap). That missed our marks, but beat predicting no change between like cases. Against 24 measured levels of transition metals placed likewise, HSE06 was 0.18 eV off on average (13% of the gap). That passed our check. Against 9 measured levels in insulators, which are less surely assigned, HSE06 gave a value for 7, and was 0.54 eV off on average (8% of the insulator's calculated gap), mostly too low. That missed our marks, but beat predicting no change between like cases. Against 36 measured valence offsets at insulators, HSE06 was 0.73 eV off on average (36% of their size), mostly too low. That missed our marks, but beat predicting no change between like cases. HSE06's isotropic hyperfine couplings were a median of 22% from 9 measured ones. That missed our marks, but beat predicting no change between like cases. For amorphous Al₂O₃ on amorphous InGaZnO₄, the HSE06 barrier for holes from amorphous InGaZnO₄ into amorphous Al₂O₃, as a mean over its interfaces, is 1.21 eV (127%) under one laboratory's measurement, and has the opposite sign, so which side's band edge is the higher is probably wrong here."], "members": [{"member": "at a depth of 0.6 Å (O135, which was bonded to one Al, one Ga and one In)", "note": "In HSE06 these two charges are never the lowest together. In HSE06's charge +6, +5, +4, +3, +2 and +1 the passivant isn't bonded to N271, as it is in the rest. A level between the two sorts moves the passivant, which may have a barrier. Bare: In HSE06 these atoms have left their sites in the clean stack, by up to 2.4 Å: in charge +5 and +4, N271 and O236; in charge +3 and +2, N271. The energies and levels of such a charge include that rearrangement. Bare: In HSE06's charge +5 and +4 the stack has rebonded well beyond the defect, and an atom over 5 Å away has moved by over 1 Å. Its energy and levels include that rearrangement. Bare: In HSE06 the far atoms' potential fits the model of charge +5 and +4 poorly, so its correction is less sure. With the passivant: In HSE06 these atoms have left their sites in the clean stack, by up to 2.4 Å: in charge +6, +5, +4 and +3, N271 and O236. The energies and levels of such a charge include that rearrangement. With the passivant: In charge +2 the atoms ended in different forms in HSE06 and r²SCAN, so part of their difference is one of structure. With the passivant: In HSE06's charge +6, +5, +4 and +3 the stack has rebonded well beyond the defect, and an atom over 5 Å away has moved by over 1 Å. Its energy and levels include that rearrangement. With the passivant: In HSE06 the far atoms' potential fits the model of charge +6 and +5 poorly, so its correction is less sure.", "HSE06": 0.83, "HISS": 1.34, "TASK": -0.08, "r²SCAN": 0.04}, {"member": "at a depth of 2.7 Å (O76, which was bonded to two In, one Ga and one Zn)", "note": "In HSE06 these two charges are never the lowest together. This site's other passivants may count from the higher form, so their energies needn't compare with these. Bare: In HSE06 these atoms have left their sites in the clean stack, by up to 2.6 Å: in charge +5 and +4, In24, Zn45, Zn48, Zn52, O93 and O128; in charge +3, In24, Zn45, Zn48, O93 and O128; in charge +2, Zn45, Zn48, O93 and O128; in charge +1, O93 and O128; in charge −1, O93. The energies and levels of such a charge include that rearrangement. Bare: In charge +3 the atoms ended in different forms in HSE06 and r²SCAN, so part of their difference is one of structure. Bare: In HSE06's charge +5, +4, +3, +2 and +1 the stack has rebonded well beyond the defect, and an atom over 5 Å away has moved by over 1 Å. Its energy and levels include that rearrangement. Bare: In HSE06 the far atoms' potential fits the model of charge +5, +4 and +3 poorly, so its correction is less sure. With the passivant: In HSE06 these atoms have left their sites in the clean stack, by up to 2.6 Å: in charge +6, +5 and +4, In24, Zn45, Zn48, Zn52, Zn60, O93 and O128; in charge +3 and +2, Zn45, Zn48, O93 and O128. The energies and levels of such a charge include that rearrangement. With the passivant: In charge +1 and 0 the atoms ended in different forms in HSE06 and r²SCAN, so part of their difference is one of structure. With the passivant: In HSE06's charge +6, +5 and +4 the stack has rebonded well beyond the defect, and an atom over 5 Å away has moved by over 1 Å. Its energy and levels include that rearrangement. With the passivant: In HSE06 the far atoms' potential fits the model of charge +6, +5, +4, +3 and +2 poorly, so its correction is less sure.", "HSE06": 0.94, "HISS": 1.55, "TASK": 0.21, "r²SCAN": -0.21}, {"member": "at a depth of 6.6 Å (O95, which was bonded to two Ga, one In and one Zn)", "note": "In HSE06 these two charges are never the lowest together. In HSE06's charge +6, +5, +4, +3 and 0 the passivant isn't bonded to N271, as it is in the rest. A level between the two sorts moves the passivant, which may have a barrier. Bare: In HSE06 charge +2 lies 0.36 eV lower, by its relaxation alone, once the defect has moved to a site nearby, which isn't counted here. Bare: In HSE06 these atoms have left their sites in the clean stack, by up to 2.7 Å: in charge +5 and +4, N271, Zn60, O75, O140 and O243; in charge +3, N271 and O140; in charge +2, N271; in charge +1, N271 and Zn60; in charge −1, Zn60. The energies and levels of such a charge include that rearrangement. Bare: In charge +5 and +1 the atoms ended in different forms in HSE06 and r²SCAN, so part of their difference is one of structure. Bare: In HSE06's charge +5, +4 and −1 the stack has rebonded well beyond the defect, and an atom over 5 Å away has moved by over 1 Å. Its energy and levels include that rearrangement. Bare: In HSE06 the far atoms' potential fits the model of charge +5, +4 and +3 poorly, so its correction is less sure. With the passivant: In HSE06 these atoms have left their sites in the clean stack, by up to 3.2 Å: in charge +6, N271, Zn50, Zn60, O75 and O140; in charge +5, +4 and +3, N271, Zn60, O140 and O258; in charge +2, N271 and Zn60; in charge +1 and 0, Zn60. The energies and levels of such a charge include that rearrangement. With the passivant: In HSE06's charge 0 the stack has rebonded well beyond the defect, and an atom over 5 Å away has moved by over 1 Å. Its energy and levels include that rearrangement. With the passivant: In HSE06 the far atoms' potential fits the model of charge +6, +5, +4 and +3 poorly, so its correction is less sure.", "TASK": -0.01, "r²SCAN": 0.09}]}]}